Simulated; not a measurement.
{"formula": "SrGa2SnO6", "space_group": "R-3", "property": "lattice thermal conductivity", "of": {"temperature_K": 600}, "method": {"name": "the phonons' Boltzmann equation with three-phonon, four-phonon and isotope scattering, and wave-like tunnelling between branches, on forces from r²SCAN", "program": "The DFT code, phono3py 4.13 and FourPhonon 1.3, with our own scripts for the force constants", "known_error": "In our test of r²SCAN near 300 K on 7 crystals with such strongly damped phonons, it was typically a factor of 1.4 from the measured value, and mostly too low."}, "notes": ["The crystal is taken as perfectly ordered, and any mixing of its elements on one kind of site, as in a solid solution, would usually lower the conductivity, and greatly if their masses differ widely.", "The conductivity is a mean over directions, for the perfect lattice as it is at 0 K, whether or not that survives to this temperature.", "The force constants were fitted to the forces in 142 randomly displaced supercells, with Born charges found by perturbation theory with r²SCAN.", "The strongest bonds set the cubic forces' share, which says little of a loosely held atom.", "The carriers' medians are weighted by the heat that each mode carries, and that of the free path needn't be the product of the other two. These medians follow whichever modes still carry the heat, so more scattering can raise them.", "Branches are counted from the lowest at each wavevector.", "The phonons' mesh has 1,089 wavevectors, and a listed mode's share of the heat is that of all its equivalent wavevectors together. The modes nearest Γ also stand for the longer waves that the mesh misses, so their shares, and those of the lowest frequencies, depend on the mesh.", "Tunnelling between branches is in the conductivity, and is left out of the shares of the heat and of the medians.", "Wavevectors q are in the reciprocal axes of the conventional cell.", "The values leave out spin–orbit coupling.", "The remaining notes are on the crystal's structure and ground state.", "The gap in r²SCAN is typically 20 to 30% too narrow, by our tests."], "caution": "Some of these results are doubtful; see the notes after them.", "structure": {"cell": {"a": 5.214, "c": 17.738}, "sites": [["Sr", "3a", 0, 0, 0], ["Ga", "6c", 0, 0, 0.1785], ["Sn", "3b", 0, 0, 0.5], ["O", "18f", 0.0044, 0.3236, 0.8925]], "relaxed_in": "r²SCAN", "starting_structure": "a calculated one from the Open Quantum Materials Database"}, "values": {"conductivity_W_per_m_K": 3.1, "conductivity_by_axis_W_per_m_K": {"a": 3.7, "b": 3.7, "c": 1.9}, "isotopically_pure_conductivity_W_per_m_K": 3.1, "conductivity_in_100_nm_grains_W_per_m_K": 2.5, "conductivity_by_axis_within_one_100_nm_grain_W_per_m_K": {"a": 3.1, "b": 3.1, "c": 1.5}, "frequency_below_which_heat_is_carried_in_100_nm_grains_cm-1": {"50%": 72, "90%": 242}, "percent_of_heat_by_the_lowest_three_branches_in_100_nm_grains": 67, "lattice_thermal_diffusivity_mm2_per_s": 1.1, "isochoric_heat_capacity_MJ_per_m3_K": 2.77, "heat_carriers": {"median_free_path_nm": 18, "median_speed_km_per_s": 3.6, "median_lifetime_ps": 4.7, "percent_of_heat_capacity_that_carries_half_the_heat": 0.74}, "frequency_below_which_heat_is_carried_cm-1": {"50%": 61, "90%": 214}, "percent_of_heat_by_frequency_cm-1": {"0 to 50": 32, "50 to 100": 42, "100 to 150": 11, "150 to 200": 5, "200 to 250": 4, "250 to 300": 2, "over 300": 5}, "percent_of_heat_by_branch": {"1": 20, "2": 27, "3": 26, "4": 4, "5": 3, "6": 4, "7 to 30": 15}, "modes_that_carry_the_most_heat": [{"branch": 3, "at": "q = (1/11, 0, 0)", "equivalent_wavevectors": 6, "frequency_cm-1": 47, "speed_km_per_s": 6.7, "lifetime_ps": 15, "percent_of_heat": 7.5}, {"branch": 2, "at": "q = (1/11, 0, 0)", "equivalent_wavevectors": 6, "frequency_cm-1": 28, "speed_km_per_s": 4.1, "lifetime_ps": 20, "percent_of_heat": 3.8}, {"branch": 3, "at": "q = (0, 1/11, 1/3)", "equivalent_wavevectors": 6, "frequency_cm-1": 52, "speed_km_per_s": 6.2, "lifetime_ps": 10, "percent_of_heat": 3.8}, {"branch": 3, "at": "q = (1/11, 0, 1/3)", "equivalent_wavevectors": 6, "frequency_cm-1": 52, "speed_km_per_s": 6.2, "lifetime_ps": 9.3, "percent_of_heat": 3.4}, {"branch": 3, "at": "q = (0, 0, 1/3)", "equivalent_wavevectors": 2, "frequency_cm-1": 33, "speed_km_per_s": 5.2, "lifetime_ps": 23, "percent_of_heat": 2.3}, {"branch": 2, "at": "q = (1/11, 0, 1/3)", "equivalent_wavevectors": 6, "frequency_cm-1": 33, "speed_km_per_s": 3.6, "lifetime_ps": 18, "percent_of_heat": 2.2}, {"branch": 2, "at": "q = (0, 1/11, 1/3)", "equivalent_wavevectors": 6, "frequency_cm-1": 33, "speed_km_per_s": 3.6, "lifetime_ps": 17, "percent_of_heat": 2.1}, {"branch": 1, "at": "q = (1/11, 0, 1/3)", "equivalent_wavevectors": 6, "frequency_cm-1": 31, "speed_km_per_s": 3.7, "lifetime_ps": 14, "percent_of_heat": 1.8}], "heat_capacity_weighted_anharmonic_linewidth_percent_of_frequency": 5.4, "cubic_forces_at_classical_thermal_displacements_percent_of_harmonic": 20, "four_phonon_percent_of_heat_carrying_phonons_scattering": 9, "tunnelling_percent_of_conductivity": 15}, "ground_state": {"method": "r²SCAN", "program": "dft", "energy_above_hull_meV_per_atom": 40, "magnetic_order": "none"}, "notes_on_the_results": {"notes": ["The conductivity would be 9% higher without four-phonon scattering, and unchanged in the relaxation-time approximation.", "Our own correction for the longest sound waves, which phono3py's mesh samples poorly, gives 11% of the conductivity.", "The grains' walls are taken to scatter every phonon. The conductivity in grains includes 0.46 W/(m K) of tunnelling, which was calculated again with the walls' scattering added to the modes' widths. The values by axis within one grain include tunnelling.", "Tunnelling isn't calculated again for the mean values without four-phonon scattering and with one isotope of each element, but is held at 0.46 W/(m K).", "By the fitted force constants, the lowest optical mode at Γ is 103 cm⁻¹, moving the atoms mostly perpendicular to c, with 79% of its kinetic energy on Sr and 11% on Ga; and the lowest mode of the waves that double the cell, at q = (0, 0, 3/2), is 50 cm⁻¹, moving the atoms mostly perpendicular to c, with 42% of its kinetic energy on Ga, 33% on Sn and 25% on O. A mode can be low because its atoms are heavy, so these shares needn't show which atom is held most loosely.", "At 600 K its phonons are strongly damped. Heat then also shifts their frequencies, which is left out, and can change the value by a third or more.", "A separate calculation of its harmonic spectrum, by frozen waves, found no imaginary mode at its own wavevectors."]}, "run_times": {"this_property": ["Drawing of randomly displaced supercells: 2 s on 4 vCPUs (AMD EPYC).", "r²SCAN single point, 132 runs: from 8 s (30 atoms, 6 k-points) to 21 s (40 atoms, 2×2×2 k-mesh) on 4 vCPUs (AMD EPYC), summing to 33 min.", "r²SCAN single point, 14 runs (50 atoms): from 7 s to 15 s (both of those: 2×2×2 k-mesh) on 16 vCPUs (AMD EPYC), summing to 2.1 min.", "r²SCAN DFPT permittivity and Born charges with their ground state (10 atoms, 81 k-points, further k-points of its own for the field's response): 10 s on 16 vCPUs (AMD EPYC).", "phono3py and FourPhonon, phonon Boltzmann transport with three-phonon scattering and randomly sampled four-phonon processes, after a fit of force constants to given forces (10 atoms, 1,089 three-phonon q-points): 4.7 min on 16 vCPUs (AMD EPYC).", "Together these used 4.0 vCPU-hours."]}}